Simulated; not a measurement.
{"formula": "Mg3P2", "space_group": "Ia-3", "property": "band gap under pressure", "method": {"name": "r²SCAN, from cells of slightly less and more volume with the shape and atoms relaxed, at 0 K", "program": "dft", "known_error": "In our tests of r²SCAN on nine mostly stiff crystals without moments, the gap's dE/d ln V was on average 1.0 eV from the measured one and its dE/dP 7 meV per GPa, though a soft crystal's error per GPa can be many times that."}, "notes": ["The remaining notes are on the crystal's structure and ground state.", "The gap in r²SCAN is typically 20 to 30% too narrow, by our tests."], "caution": "Some of these results are doubtful; see the notes after them.", "values": {"gap_slope_with_pressure_meV_per_GPa": -15.5, "gap_slope_with_log_volume_eV": 0.96, "least_direct_gap_slope_with_log_volume_eV": 0.96, "hydrostatic_bulk_modulus_GPa": 61.8}, "structure": {"cell": {"a": 12.011}, "sites": [["Mg", "48e", 0.1038, 0.1362, 0.6299], ["P", "8a", 0, 0, 0], ["P", "24d", 0.2737, 0, 0.25]], "relaxed_in": "r²SCAN", "starting_structure": "a measured one from the Crystallography Open Database"}, "ground_state": {"method": "r²SCAN", "program": "dft", "energy_above_hull_meV_per_atom": 0, "band_gap_eV": 1.97, "magnetic_order": "none"}, "notes_on_the_results": {"notes": ["With 2% less and more volume (steps of 0.02 in ln V), and the shape and atoms relaxed, the pressure changes by +1.28 and −1.19 GPa, which is a bulk modulus of 61.8 GPa.", "The r²SCAN gap changes by −20 meV when squeezed and by +18 meV when stretched, so dE/d ln V is 0.96 eV and dE/dP is −15.5 meV per GPa.", "The gap stays direct, so the least direct gap has nearly the same slope.", "A slope of under 1 eV in the volume is within the method's error, so even its sign is unsure."]}, "run_times": {"this_property": ["r²SCAN relaxation in a fixed cell, 3 runs (40 atoms, 4×4×4 k-mesh): from 13 s to 20 s (both of those: 4 steps) on 16 vCPUs (AMD EPYC), summing to 50 s.", "r²SCAN single point with band energies, 3 runs (40 atoms, 3×3×3 k-mesh, bands at 18 k-points): 8 to 14 s each on 16 vCPUs (AMD EPYC), summing to 31 s.", "Together these used 22 vCPU-minutes."]}}